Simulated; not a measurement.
{"formula": "Ti4Ta2Ge5", "space_group": "Ibam", "property": "electric field gradients and quadrupole couplings", "method": {"name": "r²SCAN", "program": "dft", "known_error": "In our tests on 74 crystals, 83 quadrupole couplings of various elements lay typically 10% from the measured ones, and within 25% four times in five, though small ones can be far off."}, "notes": ["The gradients are for atoms at rest. Vzz is the tensor's principal value of largest size. A coupling is the size of eQVzz/h, for the isotope's tabulated quadrupole moment Q (Stone, IAEA, INDC(NDS)-0833, 2021). A site's number counts its element's sites in the structure's order.", "Spin–orbit coupling is left out, which can move the gradients at and beside Ta. In our tests it moved some heavy elements' by next to nothing, and Bi's in Bi₂Se₃ by over half."], "caution": "Some of these results are doubtful; see the notes after them.", "structure": {"cell": {"a": 7.945, "b": 16.988, "c": 5.298}, "sites": [["Ti", "8j", 0.1129, 0.143, 0], ["Ti", "8j", 0.2432, 0.4354, 0], ["Ta", "8g", 0, 0.31, 0.25], ["Ge", "4a", 0, 0, 0.25], ["Ge", "8j", 0.0993, 0.5647, 0], ["Ge", "8j", 0.1997, 0.7893, 0]], "relaxed_in": "r²SCAN", "starting_structure": "a calculated one from the Alexandria database"}, "values": {"sites": {"Ti1": {"Vzz_1e21_V_per_m2": 1.66, "asymmetry": 0.6, "Vzz_axis": "towards a neighbouring Ge", "isotope": "49Ti", "quadrupole_coupling_size_MHz": 9.92, "highest_NQR_line_MHz": 2.04}, "Ti2": {"Vzz_1e21_V_per_m2": -2.62, "asymmetry": 0.93, "Vzz_axis": "towards a neighbouring Ge", "isotope": "49Ti", "quadrupole_coupling_size_MHz": 15.6, "highest_NQR_line_MHz": 3.04}, "Ta": {"Vzz_1e21_V_per_m2": -20.4, "asymmetry": 0.74, "isotope": "181Ta", "quadrupole_coupling_size_MHz": 1560, "highest_NQR_line_MHz": 315}, "Ge1": {"Vzz_1e21_V_per_m2": -10.9, "asymmetry": 0.89, "isotope": "73Ge", "quadrupole_coupling_size_MHz": 51.6, "highest_NQR_line_MHz": 8.01}, "Ge2": {"Vzz_1e21_V_per_m2": -12.1, "asymmetry": 0.01, "isotope": "73Ge", "quadrupole_coupling_size_MHz": 57.5, "highest_NQR_line_MHz": 9.59}, "Ge3": {"Vzz_1e21_V_per_m2": -11.2, "asymmetry": 0.48, "isotope": "73Ge", "quadrupole_coupling_size_MHz": 53.0, "highest_NQR_line_MHz": 8.67}}}, "ground_state": {"method": "r²SCAN", "program": "dft", "energy_above_hull_meV_per_atom": 46, "magnetic_order": "none"}, "notes_on_the_results": {"notes": ["At Ta, Ge1, Ge2 and Ge3, a coarser mesh of k-points may change the gradient by up to a quarter, or by 0.04 × 10²¹ V/m² where it is small.", "Where the asymmetry is near 1, Vzz's sign and axis say little."]}, "run_times": {"this_property": ["r²SCAN single point with electric field gradients, 2 runs (22 atoms): 26 s (540 k-points) and 31 s (320 k-points) on 16 vCPUs."]}}